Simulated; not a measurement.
{"property": "XPS core-level shifts at a defect", "host": "zinc-blende AlAs", "formula": "AlAs", "space_group": "F-43m", "defect": "Be on a site of Al next to an interstitial H", "symbol": "Be_Al–H_i(0)", "charge": 0, "series": ["Core-level shifts of Be in zinc-blende AlAs", "Core-level shifts of the host's atoms around a guest on a site of Al next to an interstitial H in zinc-blende AlAs"], "method": "Every value is calculated by DFT, and not measured, in the plane-wave PAW program VASP 6.6.1. The cell has 216 sites, on a lattice from r²SCAN in our DFT code, with one mean-value k-point, a cutoff of 320 eV and the PAW files Al_GW, As_GW, Be_GW and H. The start is the lowest state of this charge in an earlier search of many sites, shapes and spins, in r²SCAN and HSE06. Its relaxation is in the meta-GGA r²SCAN, as a closed shell. That state's bonds, charges and core levels are used to choose at most three atoms, within 5.5 Å of the defect. On that structure, r²SCAN, the screened hybrid HSE06 and the GGA PBEsol give each one's binding energy as the difference of two total energies (ΔSCF), without and with a whole core hole. Its electron leaves the cell, the valence electrons relax, and the atoms and the other core electrons are held. The hole has no spin, and there is no spin–orbit coupling. Such an energy holds a constant of the PAW file, so only its shift is given, from a reference in the same supercell. Our own code aligns each cell with the perfect one by its far atoms' core levels, and takes out the potential of a charged defect's images, as Kumagai and Oba's point charges (Phys. Rev. B 89, 195205) in the crystal's calculated static permittivity. Bader charges are from critic2, with the smooth valence density summed in the whole density's basins, so they can differ from all-electron ones. The warm-ups start from neutral atoms' density, which in a charged cell draws a harmless warning from VASP's mixer (BRMIX).", "definitions": "A positive shift is to a higher binding energy. It's that between two peaks of one sample, with one Fermi level, in the limit of few defects. A defect that moves the Fermi level also moves all the peaks together, which isn't counted. A charged defect's own potential is counted, with no screening by free carriers or by a nearby defect of the other sign. The initial-state part is from the Kohn–Sham core level in the ground state, and the screening part is the rest, which is negative where the electrons screen the hole better than at the reference. The final state is the one that an SCF with a closed shell reached, and there are no satellites, widths or intensities. Few atoms lie beside a dilute defect, so a shift doesn't show that its peak could be seen. A small v is a vacancy.", "lab_check": "This method missed its lab check, whose mark was a mean miss of 25%. On 36 shifts of a host's atom with one or two known bonds changed, r²SCAN's mean miss was 0.63 eV, or 56% of the measured shifts' mean size (59% in HSE06 and 52% in PBEsol). Of the 34 that were measured at 0.3 eV or more, it gave 33 the right sign and 1 almost no shift, but it gave the smaller shift of Si–H in silicon the wrong sign. All are lines of O, C, Si, Ge or As, so no metal's line was checked, and none was measured at a lone defect in a bulk crystal. They are of the same bond at a surface, at an interface or in a film, where its strain, screening and charge differ. Our shift was too large in 13 of the 14 where our defect was charged (mostly O–H), and too small in 15 of the 22 where it was neutral. On 6 shifts between two forms of a guest, mostly in heavily doped or implanted samples, r²SCAN's mean miss was 2.55 eV (89%), with every sign right. Most of that miss is from two shifts in SiO₂ between forms of opposite charge, which it made about 2.5 times too large.", "known_error": "In our tests in r²SCAN, a cell about twice as large moved 35 shifts at 16 charged defects by a mean 0.02 eV (1.5% of their mean size) and at most 0.08, and 12 shifts at 6 neutral ones by a mean 0.04 eV (6%) and at most 0.15, at a deep defect in silicon. A cutoff of 600 eV with harder PAW files for the light elements moved 20 shifts by a mean 0.01 eV (0.7%). Like atoms' core levels in the perfect cells differ by up to 0.04 eV, and mostly by under 0.01, so a shift of under 0.1 eV means little. Searching 61 defects again, with three times the random moves, found a lower state at 7 of their 183 stable charges (4%).", "notes": ["H has no core level.", "With one k-point, atoms that should be alike beside a deep defect in silicon can differ in their places and shifts, and the most shifted of them is the one given. This host has shown the same error.", "For Be 1s, r²SCAN's initial-state shifts are rough, and so are its screening parts. The whole shifts aren't affected.", "This PAW file for As freezes the shallow 3d shell that holds the hole, which can put its shifts off, above all beside O or F. "], "lines": [{"line": "Be 1s", "atom": "Be1", "which": "the defect's own Be", "neighbours_in_r²SCAN": "3 As at 2.23 Å", "Bader_charge_in_r²SCAN_e": 1.54, "against": "the line of Be_Al(-1) in the same crystal", "note": "With the hole in the reference the far atoms feel only part of the charge that they do of a hole in the perfect crystal (73% in r²SCAN). So some charge may have fallen towards that hole, or another final state may lie close by, and this shift is less sure.", "shift_eV": {"r²SCAN": 0.78, "HSE06": 0.81, "PBEsol": 0.72}, "agreement_between_methods": "The three methods agree on the sign. They span 0.09 eV, or 12% of their mean size.", "alignment_and_images_included_in_r²SCAN_eV": 0.23, "reference_sites_in_r²SCAN": [{"neighbours": "4 As at 2.31 Å", "Bader_charge_e": 1.53}]}, {"line": "As 3d", "atom": "As3", "which": "an As that is bonded to H, and is on or near a site of its own, 1.5 Å from the nearest part of the defect", "neighbours_in_r²SCAN": "1 H at 1.53 Å and 3 Al at 2.47 Å", "Bader_charge_in_r²SCAN_e": -1.12, "against": "the line of As in the perfect crystal", "shift_eV": {"r²SCAN": 0.72, "HSE06": 0.72, "PBEsol": 0.61}, "agreement_between_methods": "The three methods agree on the sign. They span 0.11 eV, or 16% of their mean size.", "parts_in_r²SCAN_eV": {"initial_state": 0.64, "screening": 0.08}, "alignment_and_images_included_in_r²SCAN_eV": -0.02, "reference_sites_in_r²SCAN": [{"neighbours": "4 Al at 2.46 Å", "Bader_charge_e": -1.99}]}, {"line": "As 3d", "atom": "As4", "which": "of the As at and around the defect, the one with the largest negative initial-state shift, which is on or near a site of its own, 2.2 Å from the nearest part of the defect", "neighbours_in_r²SCAN": "1 Be at 2.23 Å and 3 Al at 2.46 Å", "Bader_charge_in_r²SCAN_e": -2.02, "against": "the line of As in the perfect crystal", "shift_eV": {"r²SCAN": -0.13, "HSE06": -0.13, "PBEsol": -0.11}, "agreement_between_methods": "The three methods agree on the sign. They span 0.02 eV, or 16% of their mean size.", "parts_in_r²SCAN_eV": {"initial_state": -0.15, "screening": 0.02}, "alignment_and_images_included_in_r²SCAN_eV": -0.02, "reference_sites_in_r²SCAN": [{"neighbours": "4 Al at 2.46 Å", "Bader_charge_e": -1.99}]}], "structure_in_r²SCAN": {"shape": "One Be lies 0.53 Å from a 4-fold site of Al, with 1 H at 1.78 Å and 3 As at 2.23 Å. One H lies between the sites, with 1 As at 1.53 Å and 1 Be at 1.78 Å. Those two atoms are 1.78 Å apart.", "largest_force_eV_per_Å": 0.02, "triplet_above_the_closed_shell_at_this_structure_and_k_point_eV": 2.05, "nearest_and_most_shifted_atoms": {"columns": "atom, x, y and z (Å from the defect's middle), Bader charge (e), and initial-state shift (eV; Al 2p, As 3d and Be 1s) from its own site in the perfect crystal, or for one of the defect's own atoms from its reference", "rows": ["Be1 -0.514 0.517 0.514 +1.54 +0.58", "H2 0.514 -0.517 -0.514 -0.33 –", "As3 1.397 -1.395 -1.397 -1.12 +0.64", "As4 1.130 1.583 1.579 -2.02 -0.15", "As5 -1.580 -1.127 1.579 -2.02 -0.15", "As6 -1.579 1.582 -1.131 -2.02 -0.15", "Al7 2.702 -2.699 0.245 +2.00 +0.06", "Al8 -0.245 -2.700 -2.703 +1.99 +0.06", "Al9 2.702 0.248 -2.703 +1.99 +0.06", "Al10 -3.040 3.043 0.198 +1.99 -0.07", "Al11 -0.198 3.044 3.041 +1.99 -0.07", "Al12 -3.041 0.201 3.041 +1.99 -0.07", "Al13 -0.220 3.027 -2.581 +1.99 -0.01", "Al14 2.581 3.027 0.220 +1.99 -0.01", "Al15 2.581 0.224 3.025 +1.99 -0.01", "Al16 -3.024 0.223 -2.581 +1.99 -0.01"]}, "references": {"Be_Al(-1)": "One Be lies on a 4-fold site of Al, with 4 As at 2.31 Å."}, "primitive_cell_Å": ["2.8394 -2.8394 0.0000", "-2.8394 0.0000 -2.8393", "2.8394 2.8394 0.0000"], "supercell_matrix": [[-3, -6, -3], [-3, 0, 3], [-3, 0, -3]], "nearest_image_Å": 17}, "run_times": ["r²SCAN relaxation in VASP, with core levels and a triplet's single point, 2 runs (216 to 217 atoms): 787 to 1,021 s each on 16 vCPUs (AMD EPYC).", "r²SCAN relaxation of the perfect cell in VASP, with core levels (216 atoms): 472 s on 16 vCPUs (AMD EPYC).", "r²SCAN single point in VASP, and its Bader charges in critic2, 3 runs (216 to 217 atoms): 259 to 402 s each on 16 vCPUs (AMD EPYC, Intel Xeon).", "r²SCAN single points without a core hole and with each, in VASP, from a semilocal warm-up, 3 runs (216 to 217 atoms): 664 to 1,398 s each on 16 vCPUs (AMD EPYC).", "HSE06 single point without a core hole, in VASP, from a semilocal warm-up, 3 runs (216 to 217 atoms): 947 to 1,664 s each on 16 vCPUs (AMD EPYC, Intel Xeon).", "HSE06 single point with a core hole, in VASP, from a semilocal warm-up, 5 runs (216 to 217 atoms): 1,480 to 1,802 s each on 16 vCPUs (AMD EPYC, Intel Xeon).", "PBEsol single points without a core hole and with each, in VASP, from a semilocal warm-up, 3 runs (216 to 217 atoms): 293 to 515 s each on 16 vCPUs (AMD EPYC, Intel Xeon).", "PBEsol single point without a core hole, in VASP, from a semilocal warm-up (216 atoms): 310 s on 16 vCPUs (AMD EPYC)."]}